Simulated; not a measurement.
{"formula": "KNiIrF6", "space_group": "Imma", "property": "effective masses", "method": {"name": "r²SCAN+U without spin–orbit coupling or phonons, as the bare bands' conductivity masses, averaged over each edge's carriers at 300 K", "program": "The DFT code and BoltzTraP2 26.3.1"}, "notes": ["A carrier's mass is the harmonic mean over directions.", "The distance to the next band is the least at one k-point, among the states within 0.1 eV of the edge.", "Spin–orbit coupling on its heavy atoms can change the masses markedly.", "The moments are held in their order, which a real crystal may have lost at 300 K. Another order, even of nearly the same energy, can halve or double a heavy mass.", "Values are capped at 50 mₑ. A heavier mass is only rough, and the interpolation's noise can make it far too light.", "These masses can depend strongly on the U, and with the same U two codes differed by a quarter in one of our tests. Real carriers in such a crystal may hop as small polarons, which are left out.", "Coordinates of k are in the reciprocal axes of the conventional cell.", "The remaining notes are on the crystal's structure and ground state.", "In our tests on five chlorides and bromides, the gap in r²SCAN with a U was up to 1.5 eV too narrow. We have tested no fluoride, whose gap may be several eV too narrow.", "With spin–orbit coupling a gap in r²SCAN+U is usually too narrow, so it needn't be nearer the real one than the gap without.", "r²SCAN+U can choose the wrong magnetic order, or give one to a crystal that really has none."], "caution": "Some of these results are doubtful; see the notes after them.", "structure": {"cell": {"a": 7.109, "b": 7.284, "c": 10.345}, "sites": [["K", "4e", 0, 0.25, 0.6672], ["Ni", "4a", 0, 0, 0], ["Ir", "4c", 0.25, 0.25, 0.25], ["F", "4e", 0, 0.25, 0.341], ["F", "4e", 0, 0.25, 0.9336], ["F", "16j", 0.2057, 0.0375, 0.1309]], "relaxed_in": "r²SCAN+U (U = 2.4 eV on Ni)", "starting_structure": "a calculated one from the Alexandria database"}, "values": {"electron_mass_mₑ": 3.4, "electron_masses_by_direction_mₑ": {"along a": 1.1, "along b": "over 50", "along c": "over 50"}, "electron_density_of_states_mass_mₑ": 10, "effective_density_of_conduction_states_at_300_K_per_cm3": 8.4e+20, "conduction_bottom_at": "zone-boundary point k = (0, 0, 1)", "distance_to_the_next_conduction_band_of_its_spin_eV": 0.56, "hole_mass_mₑ": 6.5, "hole_masses_by_direction_mₑ": {"along a": 2.2, "along b": "over 50", "along c": "over 50"}, "hole_density_of_states_mass_mₑ": 11, "effective_density_of_valence_states_at_300_K_per_cm3": 9.5e+20, "valence_top_at": "zone-boundary point k = (0, 0, 1)", "distance_to_the_next_valence_band_of_its_spin_eV": 0.04}, "ground_state": {"method": "r²SCAN+U", "program": "dft", "energy_above_hull_meV_per_atom": 61, "magnetic_order": "antiferromagnetic"}, "notes_on_the_results": {"notes": ["Electrons, whose edge lies at the zone-boundary point k = (0, 0, 1): 1.13 mₑ along a, 170 along b and 790 along c, with a harmonic mean of 3.35. Their density-of-states mass, with all bands and valleys, is 10.4 mₑ. At the edge's own wavevector, the next band of its spin lies 0.80 eV higher. Among the states within 0.1 eV of the edge, that vertical distance falls to about 0.56 eV.", "Holes, whose edge lies at the zone-boundary point k = (0, 0, 1): 2.25 mₑ along a, 84 along b and 140 along c, with a harmonic mean of 6.46. Their density-of-states mass, with all bands and valleys, is 11.3 mₑ. At the edge's own wavevector, the next band of its spin lies 0.20 eV lower. Among the states within 0.1 eV of the edge, that vertical distance falls to about 0.04 eV.", "The gap of these bands, 2.34 eV, is well under HSE06's, 3.99, but HSE06 can overstate the gaps of such compounds, so either may be the nearer."], "on_the_method": {"known_error": "We have no test on magnets or on bands as narrow as its electrons' and holes', whose masses depend strongly on the functional and the U, and whose real carriers often hop as small polarons."}}, "run_times": {"this_property": ["r²SCAN+U single point with band energies, 5 runs (18 atoms, 144 k-points, spin-polarised): from 43 s (bands at 57 k-points) to 99 s (bands at 320 k-points) on 16 vCPUs, summing to 5.5 min.", "BoltzTraP2, band interpolation and Boltzmann transport (18 atoms, 14 bands, 566 irreducible k-points): 9 s on 4 vCPUs (AMD EPYC).", "Together these used 89 vCPU-minutes."]}}